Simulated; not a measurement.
{"formula": "Rb2CeTeO6", "space_group": "Fm-3m", "property": "effective masses", "method": {"name": "r²SCAN without spin–orbit coupling or phonons, as the bare bands' conductivity masses, averaged over each edge's carriers at 300 K", "program": "The DFT code and BoltzTraP2 26.3.1"}, "notes": ["The distance to the next band is the least at one k-point, among the states within 0.1 eV of the edge.", "Spin–orbit coupling on its heavy atoms can change the masses markedly.", "Values are capped at 50 mₑ. A heavier mass is only rough, and the interpolation's noise can make it far too light.", "The remaining notes are on the crystal's structure and ground state.", "The gap in r²SCAN is typically 20 to 30% too narrow, by our tests."], "caution": "Some of these results are doubtful; see the notes after them.", "structure": {"cell": {"a": 8.408}, "sites": [["Rb", "8c", 0.25, 0.25, 0.25], ["Ce", "4a", 0, 0, 0], ["Te", "4b", 0.5, 0.5, 0.5], ["O", "24e", 0.2685, 0, 0]], "relaxed_in": "r²SCAN", "starting_structure": "a calculated one from the Alexandria database"}, "values": {"electron_mass_mₑ": "over 50", "electron_density_of_states_mass_mₑ": "over 50", "conduction_bottom_at": "Γ", "distance_to_the_next_conduction_band_eV": 0.1, "hole_mass_mₑ": 2.1, "hole_density_of_states_mass_mₑ": 8.6, "effective_density_of_valence_states_at_300_K_per_cm3": 6.4e+20, "valence_top_at": "Γ", "distance_to_the_next_valence_band_eV": 0.0}, "ground_state": {"method": "r²SCAN", "program": "dft", "energy_above_hull_meV_per_atom": 0, "magnetic_order": "none"}, "notes_on_the_results": {"notes": ["Electrons, whose edge lies at Γ: 1900 mₑ in all directions. Their density-of-states mass, with all bands and valleys, is 55 mₑ. At the edge's own wavevector, the next band lies 0.24 eV higher. Among the states within 0.1 eV of the edge, that vertical distance falls to about 0.10 eV.", "Three bands meet at the valence top, to within 5 meV.", "HSE06 puts the conduction bottom at L, so the electrons' masses may differ from these.", "With spin–orbit coupling the conduction bottom is at X, so the electrons' masses may differ from these.", "The gap of these bands, 1.77 eV, is well under HSE06's with spin–orbit coupling, 3.07, so their edges may be other states than the real ones, or have other shapes.", "The conduction band may be cerium's 4f, which r²SCAN misplaces."], "on_the_method": {"known_error": "We have no test on bands as narrow as its electrons', whose masses depend strongly on the functional, and whose real carriers often hop as small polarons."}}, "run_times": {"this_property": ["r²SCAN single point with band energies, 4 runs (10 atoms, 4×4×4 k-mesh): from 7 s (bands at 2 k-points) to 16 s (bands at 112 k-points) on 4 vCPUs (Intel Xeon), summing to 42 s.", "r²SCAN single point with band energies, 3 runs (10 atoms, 4×4×4 k-mesh): from 5 s (bands at 187 k-points) to 12 s (bands at 320 k-points) on 16 vCPUs (Intel Xeon), summing to 28 s.", "BoltzTraP2, band interpolation and Boltzmann transport (10 atoms, 10 bands, 348 irreducible k-points): 12 s on 4 vCPUs (AMD EPYC).", "Together these used 11 vCPU-minutes."]}}